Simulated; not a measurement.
{"formula": "Ba2InIrO6", "space_group": "Fm-3m", "property": "electric field gradients and quadrupole couplings", "method": {"name": "r²SCAN", "program": "dft", "known_error": "In our tests on 74 crystals, none a known magnet or with a U, 83 quadrupole couplings lay typically 10% from the measured ones, but small ones can be far off, and in four salts with nearly degenerate d orbitals Fe's Mössbauer splittings were mostly 1.6 to 3 times too large."}, "notes": ["The gradients are for atoms at rest. Vzz is the tensor's principal value of largest size. A coupling is the size of eQVzz/h, for the isotope's tabulated quadrupole moment Q (Stone, IAEA, INDC(NDS)-0833, 2021).", "Spin–orbit coupling is left out, which can move the gradients at and beside In and Ir. In our tests it moved some heavy elements' by next to nothing, and Bi's in Bi₂Se₃ by over half.", "The gradients are those of the magnetic state, whose order, uneven filling of the orbitals or slight distortion can give a site a gradient or an asymmetry that the structure's symmetry forbids. Where it makes a site's atoms differ, the largest is given. An NQR line leaves out the hyperfine field of that order, which would split it.", "The remaining notes are on the crystal's structure and ground state.", "Without a U, r²SCAN can turn an insulating oxide or halide with moments into a metal.", "The magnetic orders were compared without spin–orbit coupling, which is strong on Ir, and can change which is lowest.", "r²SCAN can give a metal moments that are too large, or that the real one lacks, and can choose the wrong order."], "caution": "The crystal's structure or ground state is in some doubt; see the notes after the results.", "structure": {"cell": {"a": 8.226}, "sites": [["Ba", "8c", 0.25, 0.25, 0.25], ["In", "4a", 0, 0, 0], ["Ir", "4b", 0.5, 0.5, 0.5], ["O", "24e", 0.2601, 0, 0]], "relaxed_in": "r²SCAN", "starting_structure": "a calculated one from the Alexandria database"}, "values": {"sites": {"Ba": {"Vzz_1e21_V_per_m2": 0.0}, "In": {"Vzz_1e21_V_per_m2": 0.0}, "Ir": {"Vzz_1e21_V_per_m2": 0.0}, "O": {"Vzz_1e21_V_per_m2": 11.2, "asymmetry": 0.0, "Vzz_axis": "along ⟨100⟩ (along its bonds to In and Ir)", "isotope": "17O", "quadrupole_coupling_size_MHz": 6.92, "highest_NQR_line_MHz": 2.08}}}, "ground_state": {"method": "r²SCAN", "program": "dft", "energy_above_hull_meV_per_atom": 0, "magnetic_order": "ferromagnetic", "kind_of_order_is_decided_in_this_method": false}, "notes_on_the_results": {"notes": ["Among the atoms of O, Vzz lies along 3 different directions.", "By Löwdin's projections, O's p orbital along the axis of Vzz holds 1.49 electrons, and the two across it 1.74 each on average. These counts move charge from anions to cations, so they compare only between sites with like neighbours, and to about 0.03 electron. In our tests such counts followed large changes of a gradient, but not always those of about 10%.", "The remaining notes are on the crystal's structure and ground state.", "Learned potentials relaxed some other structures of this formula and put them higher, and DFT didn't calculate them, so one may still be lower.", "The magnetic order is undecided, since the lowest states are too close to rank with confidence.", "The Ir ions lie on a symmetry axis and, by a rough count from the net moment, may have their d level partly filled. Uniform strains that split it led to no clearly lower state, but no run started from a Jahn–Teller distortion that alternates from ion to ion. So r²SCAN could have missed a gap that needs such a distortion, or an order of the orbitals or charges.", "Spin–orbit coupling takes the ground state's density of states at the Fermi level from 0.41 to 0.22 per eV per atom.", "By the formula's charges, its Ir has four 5d electrons, and in an octahedron spin–orbit coupling usually leaves such an ion with no moment (J = 0). So the real crystal may well have no moments on Ir, and no order of them. In our tests K₂OsBr₆ and Ba₂YIrO₆ kept their moments even with the coupling, though both are really non-magnetic (Warzanowski et al., doi:10.1103/PhysRevB.108.125120, 2023; and Hammerath et al., arXiv:1707.06027, 2017)."]}, "run_times": {"this_property": ["r²SCAN single point with electric field gradients, 2 runs (10 atoms, spin-polarised): 14 s (11×11×11 k-mesh) and 17 s (14×14×14 k-mesh) on 16 vCPUs (AMD EPYC).", "r²SCAN single point (10 atoms, 9×9×9 k-mesh, spin-polarised): 27 s on 4 vCPUs (AMD EPYC).", "Together these used 10 vCPU-minutes."]}}